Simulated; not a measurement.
{"property": "adsorption energy", "adsorbate": "RuCp2", "adsorbate_name": "bis(cyclopentadienyl)ruthenium", "adsorbate_formula": "C10H10Ru", "surface": "bare rutile SnO₂(110)", "series": ["Adsorption of compounds of Ru on bare rutile SnO₂(110), changing the ligands", "Adsorption of the compounds MCp2 on bare rutile SnO₂(110), changing the central atom M", "Adsorption of RuCp2 on bare oxides, changing the oxide", "Adsorption of RuCp2 on the bare (110) faces of rutile oxides, changing the metal", "Adsorption of RuCp2 on rutile SnO₂(110), changing how the surface is ended"], "definition": "The energy of the slab with one adsorbate, less those of the relaxed clean slab and the free adsorbate, so that a negative one means binding. It has no zero-point, thermal or spin–orbit term.", "method": "Plane-wave PAW DFT, with a dipole correction and Gaussian smearing of 0.01 eV, extrapolated to none. r²SCAN+rVV10 relaxed the slabs at a cutoff of 570 eV with the Γ point. rev-vdW-DF2, RPBE-D3, HSE06-D3 and ωB97M-V are self-consistent single points on those structures, at 510 eV (570 for ωB97M-V). D3 is the dftd3 library's, with zero damping for RPBE and Becke–Johnson damping for HSE06. The free adsorbate is in a box, at Γ, relaxed from a conformer that the learned potential OrbMol chose. The DFT code's cutoffs are the middle of a smooth edge, and its single points have its search for lower electronic states. The slab's runs have no spin, and that with the adsorbate was tested for a magnetic state.", "slab": "The slab was cut from the bulk crystal, with 4 trilayers, of which the lowest 2 are held. Its back is bare and relaxed. Its cell has 96 O and 48 Sn, and one adsorbate on one side, which is 0.78 per nm².", "search": "The learned potential PET-MAD with D3 and another learned potential proposed poses from 240 starts and 48 further moves. DFT took a few steps in 14 trials, and went on to relax 2. The search was for the whole molecule, and didn't look for its reactions, whose products may lie much lower. A further search with PET-MAD, from 80 more starts, let the molecule's ligands slip on its metal, and DFT's trials include its best whole poses. Starts were put in contact, so a barrier may lie between the gas and a structure here.", "known_errors": "Against 25 measured energies of small molecules on bare MgO, TiO₂ and ZnO, r²SCAN+rVV10 passed our check. It missed them by 0.12 eV on average (20% of their mean), always binding too strongly, and changes between like cases by 0.08 eV (23%). The other methods' errors in the energies were 9% in rev-vdW-DF2, 17% in RPBE-D3, 24% in HSE06-D3 and 19% in ωB97M-V. None of those adsorbates had Ru, so this case counts as unchecked. In 76 adsorptions of molecules on silicon and, less often, its oxide and nitride, mostly weak ones, the mean differences from our values corrected to CCSD(T) were 8% (0.05 eV) for r²SCAN+rVV10, 10% for rev-vdW-DF2, 12% for ωB97M-V, 15% for RPBE-D3 and 17% for HSE06-D3. In 70 random cases, two searches that were at least as thorough as this one differed by over 0.05 eV in five (by up to 1.2 eV, or about 50%), and in a sixth only one of them found a minimum with the molecule whole. So a lower structure is missed in a few per cent or more. In 25 cases, 1.3 to 2 times the area moved the energy by 0.02 eV on average (1%), and 0.19 at most. In 27 cases on nine crystalline faces, a slab half as thick again moved it by 0.01 eV on average (1%) and 0.08 at most, but on rutile TiO₂(110) the thickness moved it by up to 0.3 eV (12%).", "notes": ["Binding on this face changes with the number of layers. On the bare slab, split water is bound about 0.1 eV (6%) more weakly than with five or six."], "adsorption_energy_eV": {"r²SCAN+rVV10": -1.3, "rev-vdW-DF2": -1.07, "RPBE-D3": -0.95, "HSE06-D3": -1.29, "ωB97M-V": -1.3}, "agreement": "The 5 functionals agree on the sign. They span 0.35 eV, or 27% of r²SCAN+rVV10's value.", "log10_of_the_desorption_rate_per_s": {"about": "Only an estimate, which takes the binding energy for the barrier. Its prefactor of 1e16 per second is assumed, and could be off by two or three powers of ten. Each 0.1 eV of error in the energy is about another, and r²SCAN+rVV10 mostly binds too strongly, so the true rate is probably higher, and may lie outside the range. A reaction may come first.", "150 °C": {"r²SCAN+rVV10": 1, "range_over_the_functionals": [1, 5]}, "300 °C": {"r²SCAN+rVV10": 5, "range_over_the_functionals": [5, 8]}}, "in_r²SCAN+rVV10": {"geometry": {"about": "A bond here is a distance within 0.4 Å of the sum of two covalent radii, or 0.3 Å with H, and a partial one within about 0.7 Å.", "binding": "Its C is near enough to the surface's Sn for a long or partial bond.", "bonds_to_the_surface": {"adsorbate C (which had bonds to 2 C, 1 H and 1 Ru) to surface Sn (which had bonds to 5 O)": {"ang": [2.61], "bond_index_ICOBI": [0.19]}}, "height_of_its_lowest_C_over_the_outermost_O_ang": 1.11, "its_most_changed_bonds_free_and_adsorbed_ang": {"C–C": [[1.429, 1.455], [1.429, 1.454], [1.429, 1.419], [1.429, 1.426]], "Ru–C": [[2.177, 2.154], [2.177, 2.197], [2.177, 2.191], [2.178, 2.164]]}, "largest_move_in_the_slab_but_for_H_ang": {"O": 0.23}, "shortest_distance_to_its_periodic_images_ang": 6.75}, "parts_of_the_energy_eV": {"straining_the_slab": 0.25, "straining_the_adsorbate": 0.13, "joining_the_two_in_those_shapes": -1.68}, "rVV10's_term_within_the_whole_eV": -0.55, "bader_charges_e": {"net_on_the_adsorbate's_atoms": 0.22, "at_its_closest_bonds_before_and_after": {"adsorbate C (which had bonds to 2 C, 1 H and 1 Ru)": [-0.11, -0.31], "surface Sn (which had bonds to 5 O)": [2.53, 2.5]}}, "dipole_of_the_free_adsorbate_debye": 0.0, "shift_of_the_vacuum_level_on_adsorption_eV": -1.37, "other_relaxed_structures": [{"binding": "1 of its C is bonded to 1 Sn of the surface.", "closest_bonds": ["adsorbate C (which had bonds to 2 C, 1 H and 1 Ru) to surface Sn (which had bonds to 5 O), 2.33 Å"], "energy_from_the_same_zero_eV": -1.26}], "structure": {"about": "In Å, from the slab's nearest atom, with z along the outward normal.", "cell_ang": [[11.709, 0.0, 0.0], [4.018, 10.997, 0.0], [0.0, 0.0, 34.0]], "adsorbate": ["Ru 0.11 3.88 3.23", "C -1.55 3.72 1.82", "C -0.41 3.02 1.33", "C 0.64 4.00 1.11", "C 0.14 5.28 1.58", "C -1.21 5.10 1.97", "H -2.52 3.30 2.04", "H -0.33 1.96 1.14", "H 1.68 3.71 0.96", "H 0.67 6.22 1.56", "H -1.88 5.88 2.29", "C 0.73 2.35 4.65", "C -0.42 3.03 5.15", "C -0.08 4.41 5.33", "C 1.28 4.58 4.93", "C 1.78 3.31 4.51", "H 0.79 1.30 4.40", "H -1.38 2.59 5.36", "H -0.74 5.18 5.69", "H 1.84 5.50 4.94", "H 2.77 3.11 4.13"], "nearest_atoms_of_the_slab": ["O 0.00 0.00 0.00", "O 2.59 1.83 -0.02", "Sn 0.71 4.51 -1.45", "O 2.77 4.44 -1.32", "O -1.25 7.33 -0.01", "O 0.11 2.55 -1.50", "O 1.31 6.48 -1.25", "O -3.84 5.47 0.01", "Sn 1.32 0.86 -1.21", "O -1.34 4.64 -1.33", "Sn -1.91 2.70 -1.57", "Sn 3.95 2.70 -1.18", "O 1.40 9.12 0.01", "Sn 0.10 8.20 -1.18", "O -2.51 0.76 -1.29", "Sn -2.52 6.36 -1.18", "O -3.94 2.81 -1.25", "O 5.25 3.62 0.01", "Sn -1.30 -0.96 -1.16"]}}, "orbital_levels_from_the_vacuum_eV": {"about": "A thin slab's edges differ from a thick crystal's, and may be those of either face. An empty level within 1.2 eV of the vacuum is left out.", "r²SCAN+rVV10": {"clean_slab_over_the_whole_zone": {"highest_filled": -7.83, "lowest_empty": -6.4}, "free_adsorbate": {"highest_filled": -4.82}, "with_the_adsorbate_on_the_mesh": {"highest_filled": -5.34, "lowest_empty": -5.01, "shares_of_those_on_the_adsorbate": [0.96, 0.03]}}, "HSE06": {"clean_slab_over_the_whole_zone": {"highest_filled": -8.64, "lowest_empty": -6.22}, "free_adsorbate": {"highest_filled": -5.63}, "with_the_adsorbate_on_the_mesh": {"highest_filled": -6.07, "lowest_empty": -5.04, "shares_of_those_on_the_adsorbate": [0.99, 0.01]}}}, "runs_below": "They are those on the slab with its adsorbate, and any that ran out of memory. The references' had like inputs, and are left out with their warnings. The first steps were stopped after six on purpose, which the DFT code can call a failure.", "run_times": ["relaxations with a learned potential, and not DFT (165 atoms): 48 s on one shared H100.", "search for poses with the learned potential PET-MAD-S 1.6.0 and D3, 2 runs (165 atoms): 1,499 to 2,108 s each on 16 vCPUs (AMD EPYC, Intel Xeon).", "r²SCAN+rVV10 first steps from several poses in the DFT code, 4 runs (165 atoms): 369 to 1,069 s each on 8 vCPUs (AMD EPYC, Intel Xeon).", "r²SCAN+rVV10 relaxation, 2 runs (165 atoms): 360 to 366 s each on 8 vCPUs (AMD EPYC).", "run in the DFT code that needed more memory, 2 runs: 271 to 292 s each on 8 vCPUs (AMD EPYC).", "r²SCAN+rVV10 single point, 2 runs (165 atoms): 290 to 346 s each on 16 vCPUs (AMD EPYC).", "rev-vdW-DF2 and RPBE single points (165 atoms): 101 s on 8 vCPUs (AMD EPYC).", "HSE06 single point (165 atoms): 21 s on one H100.", "ωB97M-V single point (165 atoms): 37 s on one H100."]}